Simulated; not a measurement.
{"formula": "SrLaFe2O6", "space_group": "P2_1/m", "property": "relaxed structure and formation energy", "method": {"name": "r²SCAN+U (U = 2.5 eV on Fe)", "program": "dft", "known_error": "On oxides and halides with a U in our tests, it missed measured formation enthalpies by 0.03 eV per atom and volumes by 1% on average. Its competing phases and elements may have used any of our builds. Put on one zero, their energies agreed within 0.13 meV per atom in nine of ten, but about one magnetic run in fifty ended in another state."}, "notes": ["A learned potential took the relaxation's first steps, and DFT finished it. No distortion of lower symmetry was looked for, except any that an order of spins or orbitals brings, so the crystal may be unstable against one.", "The hull is built from a list of measured and predicted phases of these elements, in the same method. Most of those were relaxed by a learned potential and then loosely by DFT, which in a few left the potential's cell as it was.", "The energies of the metals with a U, and of O₂, F₂ and Cl₂, each have a shift that is fitted to measured formation enthalpies.", "The states at the Fermi level are averaged over about 0.1 eV.", "A label such as Fe1 counts that element's sites, in the structure's order.", "The formation energy is relative to fcc Sr (ferromagnetic in r²SCAN, unlike the real metal; the moments lower that metal by about 8 meV per Sr atom), double hcp La, Fe's fitted energy and O₂'s fitted energy.", "r²SCAN+U can choose the wrong magnetic order, or give one to a crystal that really has none."], "caution": "Some of these results are doubtful; see the notes after them.", "structure": {"cell": {"a": 5.499, "b": 7.753, "c": 5.534, "beta": 89.66}, "sites": [["Sr", "2e", 0.0048, 0.25, 0.5052], ["La", "2e", 0.507, 0.25, 0.0023], ["Fe", "2a", 0, 0, 0], ["Fe", "2d", 0.5, 0, 0.5], ["O", "2e", 0.5142, 0.25, 0.4484], ["O", "2e", 0.9798, 0.25, 0.0447], ["O", "4f", 0.2496, 0.517, 0.2502], ["O", "4f", 0.2636, 0.0324, 0.7636]], "relaxed_in": "r²SCAN+U (U = 2.5 eV on Fe)", "before_relaxation": {"source": "a guess, made by putting other elements into another crystal's structure, and relaxing or resizing it with learned potentials", "space_group": "P2_1/m", "cell": {"a": 5.47, "b": 7.711, "c": 5.487, "beta": 90.22}, "sites": [["Sr", "2e", 0.0061, 0.25, 0.5045], ["La", "2e", 0.5077, 0.25, 0.003], ["Fe", "2a", 0, 0, 0], ["Fe", "2d", 0.5, 0, 0.5], ["O", "2e", 0.5108, 0.25, 0.4565], ["O", "2e", 0.9839, 0.25, 0.0365], ["O", "4f", 0.2461, 0.5143, 0.2538], ["O", "4f", 0.2663, 0.0263, 0.7671]]}}, "values": {"formation_energy_eV_per_atom": -2.54, "energy_above_hull_meV_per_atom": 7, "band_gap_eV": 0.0, "states_at_fermi_level_per_eV_per_atom": 0.13, "unenhanced_sommerfeld_coefficient_mJ_per_K2_per_mol_of_atoms": 0.3, "density_g_per_cm3": 6.11, "volume_Å3_per_atom": 11.8, "magnetic_order": "antiferromagnetic", "kind_of_order_is_decided_in_this_method": false, "net_moment_μB_per_formula_unit": 0.0, "dimensions_of_bonding": 3, "is_polar": false, "nearest_neighbours_Å": {"Fe–O": 1.96, "La–O": 2.47, "Sr–O": 2.55}, "neighbours": {"Sr": "12 O at 2.55 to 3.03 Å [SrO₁₂ cuboctahedron]", "La": "12 O at 2.47 to 3.07 Å [LaO₁₂ cuboctahedron]", "Fe1 and Fe2": "6 O at 1.96 Å [FeO₆ octahedron, angles 86 to 94°]", "O1": "2 Fe at 1.96 Å (163° apart), 2 La at 2.47 and 3.07 Å and 2 Sr at 2.72 and 2.82 Å", "O2": "2 Fe at 1.96 Å (164° apart), 2 Sr at 2.55 and 2.99 Å and 2 La at 2.61 and 2.91 Å", "O3": "2 Fe at 1.96 Å (172° apart), 2 La at 2.64 and 2.85 Å and 2 Sr at 2.65 and 2.84 Å", "O4": "2 Fe at 1.96 Å (164° apart), 2 La at 2.53 and 2.84 Å and 2 Sr at 2.63 and 3.03 Å"}, "shortest_distances_of_other_pairs_Å": {"La–Fe": 3.33, "Sr–Fe": 3.34, "Sr–La": 3.87, "Fe–Fe": 3.88, "Sr–Sr": 3.88, "La–La": 3.88}, "lowest_mixture_of_other_formulas": [{"formula": "Sr3LaFe4O12", "space_group": "Im-3m", "share_of_atoms": 0.667, "formation_energy_eV_per_atom": -2.396, "structure_is_by_analogy": true}, {"formula": "LaFeO3", "space_group": "Pnma", "share_of_atoms": 0.333, "formation_energy_eV_per_atom": -2.848, "structure_is_from": "the Materials Project"}], "energy_above_that_mixture_meV_per_atom": 7}, "notes_on_the_results": {"notes": ["Through its 12 O, Sr shares faces with 2 Sr, 4 La and 8 Fe, and corners with 4 Sr and 8 La. Through its 12 O, La shares faces with 4 Sr, 2 La and 8 Fe, and corners with 8 Sr and 4 La. Through its 6 O, each Fe shares faces with 4 Sr and 4 La, and corners with 6 Fe (Fe–O–Fe 163 to 172°).", "Another structure of this formula, one built by analogy with a form of SrPrFe₂O₆, in space group Pmn2_1, lies 6 meV per atom above the crystal.", "The relaxed crystal is itself among the listed phases, one built by analogy with a form of CaLaFe₂O₆.", "The magnetic order is undecided, since the lowest states are too close to rank with confidence.", "In its magnetic order, a distortion shifts atoms by up to 0.01 Å, which is averaged out in the structure that is given.", "Occupations of the d shells' natural orbitals, out of 1 for each spin, with U = 2.5 eV on Fe: Fe1, majority 1.00 × 3, 0.93 × 2 and minority 0.29, 0.26, 0.13 × 2, 0.12; Fe2, majority 1.00 × 3, 0.94, 0.93 and minority 0.29, 0.26, 0.13 × 2, 0.12.", "The electrons with a U may settle in several states, and this is the lowest that a search found in this cell.", "It has no gap, as the valence and conduction bands overlap, by at least 0.60 eV.", "The crystal comes out as a metal with its U, which suits insulators: a U favours moments, and an order of charges or orbitals that would open a gap can be missed."]}, "run_times": {"relaxation_and_ground_state": ["The learned potential PET-OMat, first guess at the structure, which DFT may not use (20 atoms): 10 s on 4 vCPUs (AMD EPYC).", "r²SCAN+U single point, 6 runs: from 19 s (20 atoms, 36 k-points, spin-polarised) to 56 s (40 atoms, 12 k-points, spin-polarised, light settings) on 4 vCPUs (AMD EPYC), summing to 2.8 min.", "r²SCAN+U single point, 29 runs (spin-polarised, light settings): from 9 s (20 atoms, 72 k-points) to 34 s (40 atoms, 36 k-points) on 16 vCPUs (AMD EPYC), summing to 9.7 min.", "r²SCAN+U search for the lowest filling of the orbitals, 2 runs (spin-polarised, light settings): 37 s (20 atoms, 12 k-points) and 70 s (40 atoms, 9 k-points) on 4 vCPUs (AMD EPYC).", "r²SCAN+U relaxation, 12 runs (spin-polarised): from 44 s (20 atoms, 168 k-points, 6 steps) to 4.0 min (40 atoms, 240 k-points, 5 steps) on 16 vCPUs (AMD EPYC), summing to 27 min.", "r²SCAN+U single point with band energies, 3 runs (40 atoms, 240 k-points, spin-polarised): from 3.0 min (bands at 10 k-points) to 6.5 min (bands at 182 k-points) on 16 vCPUs (AMD EPYC), summing to 13 min.", "Together these used 14 vCPU-hours."]}}